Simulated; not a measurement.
{"formula": "LaIr4Ge2", "space_group": "P4_2/mnm", "property": "optical response and colour of a metal", "method": {"name": "r²SCAN", "program": "dft", "known_error": "In our tests on 21 metals, its reflectance near 633 nm missed the measured one by 4 percentage points in the median, but by 19 to 28 in copper, TiN and AuAl₂, and in an earlier test by 38 in VN."}, "notes": ["The spectrum is that of independent particles, without local fields or spin–orbit coupling. The free electrons' damping isn't calculated, but taken as 0.1 eV. The transitions between bands are smeared by 0.1 eV, and their lifetimes, which would smooth peaks and dips, are left out.", "A reflectance is a flat surface's at normal incidence, and the colour is that of its mirror reflection in daylight. They and ε are means over polarisations. The film is free-standing and has that mean ε, and the sunlight is AM1.5G. The sphere is far smaller than the wavelength, and a value for a range is a mean over photon energy.", "r²SCAN misplaces the f levels of La, so the transitions from or to them are unreliable.", "The lowest plasmon is taken as the first energy at which ε₁ rises through zero with an ε₂ under 2, or under 5 if that zero is sharp. The strongest peak of energy loss can lie far higher. Over 8 eV ε₁ often grazes zero, so the plasmon can be many eV wide, and another zero could have counted. Its energy hasn't been tested against measurement."], "values": {"unscreened_plasma_energy_of_free_electrons_eV": 3.11, "least_unscreened_plasma_energy_over_polarisations_eV": 2.74, "polarisation_of_plasmon_and_onset": "along c", "lowest_plasmon_eV": 15.68, "interband_onset_eV": null, "reflectance_percent": {"450 nm": 55, "550 nm": 54, "633 nm": 53, "650 nm": 53}, "permittivity_at_633_nm": {"ε1": 10, "ε2": 24}, "interband_ε2": {"0.5 eV": 26, "0.75 eV": 21, "1 eV": 22, "1.25 eV": 28, "1.5 eV": 26, "2 eV": 24, "3 eV": 18, "5 eV": 9.3}, "colour_CIELAB": {"L*": 78, "a*": -1, "b*": -1, "C*": 1}, "sunlight_absorbed_by_an_opaque_piece_percent": 46, "daylight_through_a_10_nm_film_percent": 17, "width_of_hyperbolic_range_eV": 0.0, "absorption_of_a_small_sphere_in_water_um2_per_um3": {"400 to 700 nm": 11, "700 to 1350 nm": 3.2}, "mean_interband_ε2_from_800_to_2500_nm": 24}, "structure": {"cell": {"a": 7.795, "c": 3.927}, "sites": [["La", "2a", 0, 0, 0], ["Ir", "8i", 0.1544, 0.577, 0], ["Ge", "4f", 0.2734, 0.2734, 0]], "relaxed_in": "r²SCAN", "starting_structure": "a calculated one from the Alexandria database"}, "ground_state": {"method": "r²SCAN", "program": "dft", "energy_above_hull_meV_per_atom": 40, "magnetic_order": "none"}, "notes_on_the_results": {"notes": ["The free electrons' plasma energy is 3.11 eV (2.7 across c and 3.7 along c). The plasmon is given for light polarised along c, where the crystal conducts best. That polarisation's ε₁ first rises through zero at 0.72 eV, but with an ε₂ of 35 that is too damped to count as a plasmon. The lowest zero that is sharp, or has little loss, is the plasmon at 15.68 eV.", "Up to 8 eV, the mean ε₂ of the transitions between bands has a local peak of 28 at 1.3 eV. For light polarised along c, the ε₂ of the transitions between bands is already over 1 at 0.3 eV, the lowest energy that is looked at, so no onset is given. A clear window, in which it stays under 1 just above the plasmon, is looked for only where the plasmon lies under 5 eV.", "At 633 nm, depending on the polarisation, it reflects 53% across c and 51% along c, a contrast of 2 points.", "The absorption of a small sphere of it in water has no strong, clear peak between 0.5 and 5 eV, but rises to 52 μm² per μm³ by 5 eV. The sphere's plasmon needs ε₁ near −3.5 and a small ε₂.", "From 2.48 eV to 3.36 eV, ε₁ is negative for one polarisation and positive for another, and that is the widest of several such stretches. But to count as hyperbolic it has to be larger in size than ε₂ in both, and no such range is 0.05 eV wide. Within that stretch it comes nearest at 2.59 eV, where ε is 4.8 + 26i across c and −3.9 + 22i along c."]}, "run_times": {"this_property": ["r²SCAN single point with independent-particle optics (14 atoms, 252 k-points, 63-point k-mesh for the optics, 244 bands, k·p interpolation between the k-points): 6.1 min on 4 vCPUs (Intel Xeon)."]}}